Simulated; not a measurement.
{"formula": "NaOH·H2O", "space_group": "Pbca", "property": "band gap under pressure", "method": {"name": "r²SCAN+rVV10, from cells of slightly less and more volume with the shape and atoms relaxed, at 0 K", "program": "dft", "known_error": "In our tests of r²SCAN on nine mostly stiff crystals without moments, the gap's dE/d ln V was on average 1.0 eV from the measured one and its dE/dP 7 meV per GPa, though a soft crystal's error per GPa can be many times that."}, "notes": ["Its molecules, chains or layers are only weakly bound to one another, so the modulus, and any slope per GPa, is rough.", "The remaining notes are on the crystal's structure and ground state.", "The gap in r²SCAN+rVV10 is typically 20 to 30% too narrow, by our tests."], "values": {"gap_slope_with_pressure_meV_per_GPa": 125, "gap_slope_with_log_volume_eV": -3.54, "least_direct_gap_slope_with_log_volume_eV": -3.7, "hydrostatic_bulk_modulus_GPa": 28.3}, "structure": {"cell": {"a": 5.877, "b": 11.24, "c": 6.185}, "sites": [["Na", "8c", 0.2166, 0.0541, 0.1383], ["O", "8c", 0.0397, 0.6123, 0.8663], ["O", "8c", 0.1347, 0.6322, 0.4567], ["H", "8c", 0.049, 0.6337, 0.7089], ["H", "8c", 0.1154, 0.131, 0.5733], ["H", "8c", 0.1184, 0.7161, 0.4237]], "relaxed_in": "r²SCAN+rVV10", "starting_structure": "a calculated one from the Materials Project"}, "ground_state": {"method": "r²SCAN+rVV10", "program": "dft", "energy_above_hull_meV_per_atom": 0, "band_gap_eV": 4.98, "magnetic_order": "none"}, "notes_on_the_results": {"notes": ["With 2% less and more volume (steps of 0.02 in ln V), and the shape and atoms relaxed, the pressure changes by +0.60 and −0.53 GPa, which is a bulk modulus of 28.3 GPa. Each 1% of volume changes a by 0.40%, b by 0.47% and c by 0.13%.", "The r²SCAN+rVV10 gap changes by +73 meV when squeezed and by −69 meV when stretched, so dE/d ln V is −3.54 eV and dE/dP is 125.2 meV per GPa.", "The least direct gap changes by +76 meV when squeezed and by −72 meV when stretched, so its dE/d ln V is −3.70 eV and its dE/dP is 130.8 meV per GPa."]}, "run_times": {"this_property": ["r²SCAN+rVV10 relaxation in a fixed cell, 8 runs (48 atoms, 100 k-points): from 12 s (3 steps) to 30 s (6 steps) on 16 vCPUs (AMD EPYC), summing to 2.6 min.", "r²SCAN+rVV10 single point with band energies, 3 runs (48 atoms, 24 k-points, bands at 30 k-points): 10 to 12 s each on 16 vCPUs (AMD EPYC), summing to 32 s.", "Together these used 51 vCPU-minutes."]}}